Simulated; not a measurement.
{"formula": "CaCuMnSe3", "space_group": "P2_1/m", "property": "electric field gradients and quadrupole couplings", "method": {"name": "r²SCAN", "program": "dft", "known_error": "In our tests on 74 crystals, none a known magnet or with a U, 83 quadrupole couplings lay typically 10% from the measured ones, but small ones can be far off, and in four salts with nearly degenerate d orbitals Fe's Mössbauer splittings were mostly 1.6 to 3 times too large."}, "notes": ["The gradients are for atoms at rest. Vzz is the tensor's principal value of largest size. A coupling is the size of eQVzz/h, for the isotope's tabulated quadrupole moment Q (Stone, IAEA, INDC(NDS)-0833, 2021). A site's number counts its element's sites in the structure's order.", "The gradients are those of the magnetic state, whose order, uneven filling of the orbitals or slight distortion can give a site a gradient or an asymmetry that the structure's symmetry forbids. Where it makes a site's atoms differ, the largest is given. An NQR line leaves out the hyperfine field of that order, which would split it.", "The remaining notes are on the crystal's structure and ground state.", "Without a U, r²SCAN can turn an insulating sulfide or selenide with moments into a metal, as r²SCAN did GaV₄S₈ in our tests, though most such metals had no gap in HSE06 either.", "r²SCAN can give a metal moments that are too large, or that the real one lacks, and can choose the wrong order."], "caution": "Some of these results are doubtful; see the notes after them.", "values": {"sites": {"Ca": {"Vzz_1e21_V_per_m2": 0.85, "asymmetry": 0.68, "isotope": "43Ca", "quadrupole_coupling_size_MHz": 0.838, "highest_NQR_line_MHz": 0.171}, "Cu": {"Vzz_1e21_V_per_m2": -1.34, "asymmetry": 0.83, "Vzz_axis": "towards a neighbouring Se", "isotope": "63Cu", "quadrupole_coupling_size_MHz": 7.15, "highest_NQR_line_MHz": 3.97}, "Mn": {"Vzz_1e21_V_per_m2": 0.61, "asymmetry": 0.09, "isotope": "55Mn", "quadrupole_coupling_size_MHz": 4.87, "highest_NQR_line_MHz": 1.46}, "Se1": {"Vzz_1e21_V_per_m2": -4.75, "asymmetry": 0.02}, "Se2": {"Vzz_1e21_V_per_m2": 7.38, "asymmetry": 0.53}, "Se3": {"Vzz_1e21_V_per_m2": -3.04, "asymmetry": 0.19}}}, "structure": {"cell": {"a": 7.873, "b": 3.892, "c": 8.577, "beta": 103.82}, "sites": [["Ca", "2e", 0.1907, 0.25, 0.2379], ["Cu", "2e", 0.0789, 0.25, 0.582], ["Mn", "2e", 0.672, 0.25, 0.1563], ["Se", "2e", 0.1034, 0.25, 0.8697], ["Se", "2e", 0.5632, 0.25, 0.8487], ["Se", "2e", 0.7532, 0.25, 0.4693]], "relaxed_in": "r²SCAN", "starting_structure": "a calculated one from the Alexandria database"}, "ground_state": {"method": "r²SCAN", "program": "dft", "energy_above_hull_meV_per_atom": 85, "magnetic_order": "ferromagnetic"}, "notes_on_the_results": {"notes": ["By Löwdin's projections, Cu's d orbitals hold 9.76 electrons, and dxy + dx²−y² − (dxz + dyz)/2 − dz² is −0.04, with z along the axis of Vzz. These counts move charge from anions to cations, so they compare only between sites with like neighbours, and to about 0.03 electron. A positive imbalance makes Vzz more positive, but uneven p orbitals, which aren't counted, often outweigh it.", "At Ca, Mn, Se1, Se2 and Se3, a coarser mesh of k-points may change the gradient by up to a quarter, or by 0.04 × 10²¹ V/m² where it is small.", "Where the asymmetry is near 1, Vzz's sign and axis say little."]}, "run_times": {"this_property": ["r²SCAN single point with electric field gradients, 2 runs (12 atoms, spin-polarised): 86 s (360 k-points) and 1.9 min (720 k-points) on 16 vCPUs (AMD EPYC).", "r²SCAN single point (12 atoms, 396 k-points, spin-polarised): 1.8 min on 16 vCPUs (AMD EPYC).", "Together these used 83 vCPU-minutes."]}}